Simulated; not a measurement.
{"formula": "C12H8FeN10", "space_group": "C2/m", "property": "phonon spectrum", "method": {"name": "harmonic phonons by finite displacements in r²SCAN+rVV10", "program": "The DFT code for the forces and phonopy 4.13 for the interpolation, with our own scripts for the force constants and sums", "known_error": "In our tests of r²SCAN on insulators without moments, the highest optical frequency at Γ, without any longitudinal shift, was typically 1.3% from the measured one (91 crystals) and the entropy at 298 K 1.2% (62), with nine in ten within about 6 and 4%, but one soft polar mode was 30% too low."}, "notes": ["The force constants are from frozen waves at 6 distinct wavevectors, on a superlattice that is at least 12 Å across.", "The LO–TO splitting is from Born charges and ε∞ found by perturbation theory with r²SCAN.", "The sums over the modes are given whether or not the crystal survives to each temperature, and leave out anharmonicity and thermal expansion.", "An instability between the calculated wavevectors could be missed, as could a weak one to a uniform strain.", "The Debye temperature is that of a Debye spectrum with the same mean frequency, and can lie far from the usual one, which rests on the sound waves.", "The dispersion's lines are in the reciprocal axes of the conventional cell, and run from Γ up to the wave that doubles the primitive cell. A point with * is interpolated, which is least sure for the lowest branches, and can make a real mode imaginary. At ζ = 0 the longitudinal modes have their shift for that direction. Only the lowest and the highest modes are listed, and … stands for the rest.", "Wavevectors q are in the reciprocal axes of the conventional cell.", "The remaining notes are on the crystal's structure and ground state.", "The gap in r²SCAN+rVV10 is typically 20 to 30% too narrow, by our tests."], "caution": "Some of these results are doubtful; see the notes after them.", "structure": {"cell": {"a": 16.373, "b": 7.068, "c": 6.186, "beta": 106.56}, "sites": [["Fe", "2a", 0, 0, 0], ["C", "4i", 0.1249, 0, 0.7529], ["C", "4i", 0.2048, 0, 0.7173], ["C", "4i", 0.2586, 0, 0.1149], ["C", "4i", 0.2746, 0, 0.9059], ["C", "8j", 0.0541, 0.3427, 0.3058], ["N", "4i", 0.114, 0, 0.9596], ["N", "4i", 0.1809, 0, 0.1418], ["N", "4i", 0.4187, 0, 0.5894], ["N", "8j", 0.0336, 0.1967, 0.2207], ["H", "4i", 0.0673, 0, 0.6141], ["H", "4i", 0.2092, 0, 0.5454], ["H", "4i", 0.3101, 0, 0.2708], ["H", "4i", 0.3393, 0, 0.895]], "relaxed_in": "r²SCAN+rVV10", "starting_structure": "a measured one from the Crystallography Open Database"}, "values": {"has_imaginary_modes": null, "highest_frequency_cm-1": 3240, "optical_frequencies_at_gamma_cm-1": [41, 56, 74, 79, 89, 98, 110, 117, 125, 142, 199, 200, 209, 232, 234, 255, 257, 263, 275, 295, 303, 317, 358, 381, 392, 394, 398, 437, 448, 477, 481, 489, 494, 505, 506, 522, 655, 658, 673, 677, 687, 696, 755, 760, 795, 801, 935, 945, 985, 998, 1004, 1015, 1015, 1017, 1041, 1042, 1074, 1076, 1096, 1098, 1105, 1111, 1169, 1172, 1236, 1236, 1314, 1320, 1356, 1357, 1434, 1436, 1481, 1481, 1585, 1586, 1604, 1607, 2273, 2289, 2318, 2330, 3147, 3148, 3152, 3153, 3210, 3211, 3235, 3240], "frequencies_at_zone_boundary_cm-1": {"q = (1, 0, 1/2)": [18, 33, 34, 45, 70, 76, 85, 91, 103, 104, 105, 133, 154, 186, 201, 203, 237, 238, 257, 260, 261, 267, 297, 301, 316, 357, 386, 398, 402, 402, 439, 441, 477, 479, 488, 497, 499, 510, 524, 647, 650, 673, 675, 691, 693, 757, 763, 792, 801, 936, 944, 989, 994, 1007, 1010, 1016, 1019, 1039, 1042, 1082, 1083, 1096, 1099, 1108, 1115, 1168, 1170, 1234, 1239, 1316, 1318, 1355, 1358, 1432, 1433, 1479, 1485, 1586, 1588, 1606, 1608, 2279, 2283, 2324, 2326, 3149, 3149, 3152, 3153, 3211, 3211, 3235, 3240], "q = (1, 0, 0)": [18, 20, 37, 57, 59, 65, 88, 90, 103, 105, 105, 118, 149, 195, 203, 209, 227, 228, 254, 258, 263, 280, 295, 306, 316, 359, 382, 392, 395, 401, 437, 443, 475, 484, 490, 496, 506, 506, 521, 656, 657, 673, 677, 688, 695, 756, 760, 791, 805, 935, 944, 986, 998, 1010, 1015, 1016, 1016, 1039, 1043, 1075, 1075, 1097, 1098, 1107, 1111, 1170, 1171, 1233, 1240, 1314, 1321, 1356, 1357, 1436, 1436, 1482, 1482, 1586, 1586, 1606, 1606, 2273, 2289, 2318, 2332, 3148, 3148, 3152, 3153, 3210, 3211, 3235, 3240], "q = (0, 0, 1/2)": [26, 39, 45, 62, 63, 75, 88, 93, 94, 96, 116, 133, 159, 190, 201, 202, 228, 232, 255, 257, 261, 271, 297, 303, 315, 357, 386, 398, 400, 401, 439, 450, 475, 483, 487, 495, 499, 510, 520, 648, 650, 672, 677, 689, 695, 759, 761, 791, 801, 936, 944, 989, 998, 1002, 1010, 1016, 1019, 1040, 1040, 1081, 1084, 1096, 1100, 1108, 1114, 1167, 1171, 1235, 1238, 1316, 1318, 1355, 1358, 1432, 1433, 1479, 1485, 1586, 1587, 1604, 1612, 2278, 2283, 2324, 2327, 3149, 3149, 3152, 3154, 3210, 3211, 3235, 3240], "q = (1/2, 1/2, 0)": [31, 34, 52, 59, 70, 78, 83, 101, 104, 112, 117, 151, 185, 193, 198, 202, 224, 237, 241, 261, 262, 272, 276, 279, 313, 338, 378, 392, 396, 403, 446, 447, 488, 489, 495, 500, 504, 504, 519, 655, 658, 673, 676, 688, 695, 756, 761, 794, 803, 936, 946, 987, 987, 1006, 1012, 1016, 1017, 1040, 1042, 1074, 1075, 1096, 1098, 1106, 1110, 1169, 1171, 1235, 1237, 1314, 1319, 1359, 1382, 1435, 1436, 1481, 1482, 1586, 1586, 1604, 1607, 2277, 2315, 2325, 2328, 3147, 3148, 3153, 3153, 3211, 3211, 3235, 3240], "q = (1/2, 1/2, 1/2)": [35, 60, 61, 68, 73, 74, 90, 90, 99, 113, 116, 158, 190, 191, 200, 203, 223, 237, 243, 257, 266, 267, 274, 280, 310, 336, 379, 399, 402, 402, 446, 448, 486, 494, 494, 497, 498, 508, 517, 647, 650, 672, 676, 690, 693, 758, 763, 792, 801, 936, 946, 981, 991, 1004, 1009, 1017, 1018, 1039, 1041, 1082, 1082, 1096, 1099, 1108, 1113, 1168, 1169, 1236, 1236, 1316, 1317, 1359, 1376, 1432, 1433, 1479, 1485, 1586, 1587, 1605, 1609, 2286, 2302, 2320, 2321, 3149, 3149, 3152, 3152, 3210, 3211, 3235, 3240]}, "dispersion_cm-1": {"(ζ, 0, 0)": {"ζ = 0": [0, 0, 0, 41, 56, 74, 81, 89, 98, 110, 117, 125, 142, 199, 200, 209, 234, "…", 3153, 3210, 3211, 3235, 3240], "ζ = 1/2*": [7, 27, 33, 37, 60, 80, 81, 85, 94, 107, 117, 119, 148, 198, 201, "…", 3153, 3210, 3211, 3235, 3240], "ζ = 1": [18, 20, 37, 57, 59, 65, 88, 90, 103, 105, 105, 118, 149, 195, 203, "…", 3153, 3210, 3211, 3235, 3240]}, "(0, ζ, 0)": {"ζ = 0": [0, 0, 0, 45, 56, 74, 79, 89, 98, 112, 117, 125, 142, 199, 200, 209, 232, "…", 3153, 3210, 3211, 3235, 3240], "ζ = 1/2*": [23, 37, 52, 58, 71, 73, 91, 101, 103, 112, 117, 148, 185, 193, 199, "…", 3148, 3153, 3153, 3211, 3211, 3235, 3240], "ζ = 1": [18, 20, 37, 57, 59, 65, 88, 90, 103, 105, 105, 118, 149, 195, 203, "…", 3153, 3210, 3211, 3235, 3240]}, "(0, 0, ζ)": {"ζ = 0": [0, 0, 0, 41, 56, 74, 82, 89, 101, 110, 117, 125, 142, 199, 200, 209, 233, "…", 3156, 3210, 3211, 3235, 3240], "ζ = 1/4*": [13, 27, 39, 58, 68, 72, 83, 86, 94, 102, 119, 128, 151, 196, 200, "…", 3155, 3210, 3211, 3235, 3240], "ζ = 1/2": [26, 39, 45, 62, 63, 75, 88, 93, 94, 96, 116, 133, 159, 190, 201, "…", 3154, 3211, 3211, 3235, 3240]}}, "density_of_states": {"bin_width_cm-1": 200, "percent_of_modes": [16, 15, 11, 10, 5, 15, 6, 6, 2, 0, 0, 4, 0, 0, 0, 4, 4]}, "mean_frequency_cm-1": 981, "mean_frequency_by_element_cm-1": {"Fe": 329, "C": 835, "N": 671, "H": 1669}, "debye_temperature_of_the_mean_frequency_K": 1882, "widest_gap_cm-1": 815, "branch_groups": [{"branches": 16, "range_cm-1": [0, 209], "kinetic_energy_percent": {"C": 49, "N": 40}}, {"branches": 9, "range_cm-1": [220, 326], "kinetic_energy_percent": {"N": 64, "C": 31}}, {"branches": 1, "range_cm-1": [333, 359], "kinetic_energy_percent": {"N": 80, "C": 17}}, {"branches": 4, "range_cm-1": [378, 404], "kinetic_energy_percent": {"C": 35, "N": 29, "Fe": 24, "H": 12}}, {"branches": 2, "range_cm-1": [437, 450], "kinetic_energy_percent": {"Fe": 31, "C": 30, "N": 30}}, {"branches": 6, "range_cm-1": [475, 510], "kinetic_energy_percent": {"C": 63, "N": 35}}, {"branches": 1, "range_cm-1": [516, 525], "kinetic_energy_percent": {"N": 37, "C": 27, "Fe": 25, "H": 11}}, {"branches": 2, "range_cm-1": [647, 658], "kinetic_energy_percent": {"C": 61, "N": 32}}, {"branches": 2, "range_cm-1": [672, 677], "kinetic_energy_percent": {"C": 68, "N": 32}}, {"branches": 2, "range_cm-1": [687, 696], "kinetic_energy_percent": {"C": 68, "N": 24}}, {"branches": 2, "range_cm-1": [755, 763], "kinetic_energy_percent": {"H": 50, "N": 26, "C": 24}}, {"branches": 2, "range_cm-1": [791, 805], "kinetic_energy_percent": {"H": 45, "C": 28, "N": 27}}, {"branches": 1, "range_cm-1": [935, 936], "kinetic_energy_percent": {"H": 75, "C": 25}}, {"branches": 1, "range_cm-1": [944, 946], "kinetic_energy_percent": {"H": 76, "C": 23}}, {"branches": 6, "range_cm-1": [981, 1019], "kinetic_energy_percent": {"N": 46, "C": 27, "H": 27}}, {"branches": 2, "range_cm-1": [1039, 1043], "kinetic_energy_percent": {"H": 75, "C": 24}}, {"branches": 2, "range_cm-1": [1074, 1084], "kinetic_energy_percent": {"C": 59, "H": 26, "N": 16}}, {"branches": 4, "range_cm-1": [1095, 1115], "kinetic_energy_percent": {"H": 38, "C": 33, "N": 29}}, {"branches": 2, "range_cm-1": [1167, 1173], "kinetic_energy_percent": {"H": 84, "N": 11}}, {"branches": 2, "range_cm-1": [1233, 1240], "kinetic_energy_percent": {"N": 48, "C": 39, "H": 13}}, {"branches": 2, "range_cm-1": [1314, 1321], "kinetic_energy_percent": {"H": 64, "N": 23, "C": 13}}, {"branches": 2, "range_cm-1": [1355, 1384], "kinetic_energy_percent": {"N": 96}}, {"branches": 2, "range_cm-1": [1432, 1437], "kinetic_energy_percent": {"H": 50, "C": 40, "N": 10}}, {"branches": 2, "range_cm-1": [1479, 1485], "kinetic_energy_percent": {"H": 45, "C": 42, "N": 13}}, {"branches": 2, "range_cm-1": [1585, 1588], "kinetic_energy_percent": {"C": 78, "H": 14}}, {"branches": 2, "range_cm-1": [1604, 1612], "kinetic_energy_percent": {"C": 75, "H": 15}}, {"branches": 4, "range_cm-1": [2273, 2332], "kinetic_energy_percent": {"C": 64, "N": 36}}, {"branches": 4, "range_cm-1": [3147, 3156], "kinetic_energy_percent": {"H": 91}}, {"branches": 2, "range_cm-1": [3210, 3211], "kinetic_energy_percent": {"H": 92}}, {"branches": 2, "range_cm-1": [3235, 3240], "kinetic_energy_percent": {"H": 92}}], "zero_point_energy_meV_per_atom": 182.5, "vibrational_free_energy_meV_per_atom": {"50 K": 182, "100 K": 181, "200 K": 174, "298 K": 164, "600 K": 111, "1000 K": 0}, "vibrational_entropy_J_per_K_mol_atoms": {"50 K": 1.6, "100 K": 3.9, "200 K": 8.2, "298 K": 12.0, "600 K": 21.6, "1000 K": 31.2}, "isochoric_heat_capacity_J_per_K_mol_atoms": {"50 K": 2.3, "100 K": 4.5, "200 K": 8.1, "298 K": 10.9, "600 K": 16.8, "1000 K": 20.3}, "isochoric_specific_heat_at_298_K_J_per_g_K": 0.974, "mean_on_site_force_constant_N_per_m": {"Fe": 452, "C": 852, "N": 638, "H": 231}, "rms_displacement_along_one_axis_at_298_K_Å": null, "rms_displacement_along_one_axis_at_0_K_Å": null, "rms_displacement_by_axis_at_298_K_Å": null}, "ground_state": {"method": "r²SCAN+rVV10", "program": "dft", "energy_above_hull_meV_per_atom": 322, "magnetic_order": "none"}, "notes_on_the_results": {"notes": ["The mode of 18 cm⁻¹ at q = (1, 0, 1/2) is within the calculation's noise of zero, and so might be imaginary.", "The optical frequencies at Γ are without the shift of the longitudinal modes, which takes none above the highest.", "The zone's boundary is listed only where a wave doubles the cell. The softest mode there has 77% of its kinetic energy on C and 14% on N, and moves the atoms mostly along b. H moves furthest.", "A mode at Γ or on the zone's boundary is too soft, beside the calculation's noise, to be sure of its frequency or that it's real, so the displacements are unsettled and may be far off, and the sums at 50 to 200 K are less sure than the rest.", "The remaining notes are on the crystal's structure and ground state.", "Its volume ends 12% smaller than in the measured structure from which it began. The calculation leaves out thermal and zero-point expansion.", "An atom of Fe has a shortest bond of 1.92 Å, against 2.15 in the starting structure. So it may have ended in a lower spin state than the real crystal's, and then the structure, moments and gap aren't the real one's."]}, "run_times": {"this_property": ["r²SCAN+rVV10 single point, 247 runs: from 9 s (31 atoms, 72 k-points) to 37 s (62 atoms, 36 k-points) on 16 vCPUs, summing to 92 min.", "r²SCAN DFPT permittivity and Born charges with their ground state (31 atoms, 48 k-points, further k-points of its own for the field's response): 28 s on 16 vCPUs (AMD EPYC).", "phonopy, phonon spectrum and thermal properties from given force constants (31 atoms): 15 s on 4 vCPUs (AMD EPYC).", "phonopy, phonon density of states from given force constants (31 atoms): 7 s on 4 vCPUs (AMD EPYC).", "phonopy, phonon dispersion from given force constants (31 atoms): 2 s on 4 vCPUs (AMD EPYC).", "Together these used 25 vCPU-hours."]}}